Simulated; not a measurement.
{"formula": "YScNi2", "space_group": "P4/mmm", "property": "optical response and colour of a metal", "method": {"name": "r²SCAN", "program": "dft", "known_error": "In our tests on 21 metals, its reflectance near 633 nm missed the measured one by 4 percentage points in the median, but by 19 to 28 in copper, TiN and AuAl₂, and in an earlier test by 38 in VN."}, "notes": ["The spectrum is that of independent particles, without local fields or spin–orbit coupling. The free electrons' damping isn't calculated, but taken as 0.1 eV. The transitions between bands are smeared by 0.1 eV, and their lifetimes, which would smooth peaks and dips, are left out.", "A reflectance is a flat surface's at normal incidence, and the colour is that of its mirror reflection in daylight. They and ε are means over polarisations. The film is free-standing and has that mean ε, and the sunlight is AM1.5G. The sphere is far smaller than the wavelength, and a value for a range is a mean over photon energy.", "The lowest plasmon is taken as the first energy at which ε₁ rises through zero with an ε₂ under 2, or under 5 if that zero is sharp. The strongest peak of energy loss can lie far higher. Over 8 eV ε₁ often grazes zero, so the plasmon can be many eV wide, and another zero could have counted. Its energy hasn't been tested against measurement."], "values": {"unscreened_plasma_energy_of_free_electrons_eV": 5.87, "least_unscreened_plasma_energy_over_polarisations_eV": 5.81, "polarisation_of_plasmon_and_onset": "none, as they are those of the mean ε", "lowest_plasmon_eV": 12.64, "interband_onset_eV": null, "reflectance_percent": {"450 nm": 42, "550 nm": 40, "633 nm": 44, "650 nm": 46}, "permittivity_at_633_nm": {"ε1": -1.2, "ε2": 9.2}, "interband_ε2": {"0.5 eV": 18, "0.75 eV": 13, "1 eV": 17, "1.25 eV": 16, "1.5 eV": 12, "2 eV": 8.8, "3 eV": 11, "5 eV": 10}, "plasmonic_quality_−ε1/ε2_at_633_nm": 0.13, "colour_CIELAB": {"L*": 70, "a*": 2, "b*": -1, "C*": 2}, "sunlight_absorbed_by_an_opaque_piece_percent": 41, "daylight_through_a_10_nm_film_percent": 40, "width_of_hyperbolic_range_eV": 0.0, "absorption_of_a_small_sphere_in_water_um2_per_um3": {"400 to 700 nm": 21, "700 to 1350 nm": 8.2}, "mean_interband_ε2_from_800_to_2500_nm": 15}, "structure": {"cell": {"a": 3.257, "c": 6.523}, "sites": [["Y", "1a", 0, 0, 0], ["Sc", "1b", 0, 0, 0.5], ["Ni", "2h", 0.5, 0.5, 0.2785]], "relaxed_in": "r²SCAN", "starting_structure": "a calculated one from the Alexandria database"}, "ground_state": {"method": "r²SCAN", "program": "dft", "energy_above_hull_meV_per_atom": 45, "magnetic_order": "none"}, "notes_on_the_results": {"notes": ["The free electrons' plasma energy is 5.87 eV (5.9 across c and 5.8 along c). The mean ε₁ first rises through zero at 2.05 eV, but with an ε₂ of 9.4 that is too damped to count as a plasmon. The lowest zero that is sharp, or has little loss, is the plasmon at 12.64 eV.", "Up to 8 eV, the mean ε₂ of the transitions between bands has local peaks of 17 at 1.1 eV, 11 at 2.6 eV and 11 at 4.0 eV. It is already over 1 at 0.3 eV, the lowest energy that is looked at, so no onset is given. A clear window, in which it stays under 1 just above the plasmon, is looked for only where the plasmon lies under 5 eV.", "At 633 nm, depending on the polarisation, it reflects 42% across c and 47% along c, a contrast of 5 points.", "Between 0.5 and 5 eV, a small sphere of it in water absorbs with its most prominent peak at 3.28 eV, where its cross-section for each volume is 33 μm² per μm³ and ε is −0.37 + 7.7i for the polarisation that absorbs most. By 5 eV that cross-section has risen further, to 53. The sphere's plasmon needs ε₁ near −3.5 and a small ε₂.", "From 4.16 eV to 4.58 eV, ε₁ is negative for one polarisation and positive for another, and that is the widest of several such stretches. But to count as hyperbolic it has to be larger in size than ε₂ in both, and no such range is 0.05 eV wide. Within that stretch it comes nearest at 4.40 eV, where ε is 0.74 + 11i across c and −0.91 + 9.2i along c.", "The remaining notes are on the crystal's structure and ground state.", "Another structure of this formula, one from Alexandria in space group Amm2, lies 7 meV per atom below the crystal."]}, "run_times": {"this_property": ["r²SCAN single point with independent-particle optics (4 atoms, 968 k-points, 484-point k-mesh for the optics, 74 bands, k·p interpolation between the k-points): 53 s on 4 vCPUs (Intel Xeon)."]}}